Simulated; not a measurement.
{"formula": "BaGaSbO5", "space_group": "C2/c", "property": "Seebeck coefficient against doping and temperature", "of": {"carriers": "electrons"}, "method": {"name": "Boltzmann equation at a constant relaxation time, on HSE06's bands with spin–orbit coupling, as our own script fitted them to its levels and r²SCAN's", "program": "The DFT code and BoltzTraP2 26.3.1", "known_error": "In our only tests with gaps over 1 eV in r²SCAN, on three oxides and TiCoSb, whose gaps reach 2.2 eV, it fell short of all 14 measured coefficients, typically by a third."}, "notes": ["BoltzTraP2 interpolated the bands from 178 k-points that symmetry leaves distinct, and misses further points near the edges by about 1 meV.", "Each mass is that of one parabolic band with as many electrons and the same conductivity or Seebeck coefficient.", "The values without an axis are for grains of all orientations side by side. In so low a symmetry the axes are the conductivity's principal ones, which are found anew at each doping and temperature.", "While one sign of carrier conducts, the coefficient depends on how the relaxation time changes with energy, and not on its length. The second set of values has scattering in proportion to the density of states, which in doped crystals missed measurements by more, nearly always falling short, and sometimes had the wrong sign.", "The highest power factor is sought among the dopings of 10¹⁷ to 10²¹ per cm³ that give the coefficient the carriers' own sign, and leave the Fermi level within 0.5 eV of the gap.", "Doping only moves the Fermi level in the static crystal's bands, which is crude at 10²¹ per cm³. Phonon drag and polarons are left out, and whether the crystal can be so doped or so heated isn't calculated.", "The remaining notes are on the crystal's structure and ground state.", "The gap in r²SCAN is typically 20 to 30% too narrow, by our tests."], "caution": "Some of these results are doubtful; see the notes after them.", "structure": {"cell": {"a": 7.058, "b": 9.5, "c": 7.449, "beta": 113.94}, "sites": [["Ba", "4e", 0, 0.3373, 0.25], ["Ga", "4e", 0, 0.6938, 0.25], ["Sb", "4a", 0, 0, 0], ["O", "4e", 0, 0.0626, 0.25], ["O", "8f", 0.0929, 0.1941, 0.5986], ["O", "8f", 0.2048, 0.4294, 0.9131]], "relaxed_in": "r²SCAN", "starting_structure": "a calculated one from the Alexandria database"}, "values": {"net_doping_per_cm3": [1e+18, 1e+19, 1e+20, 1e+21], "seebeck_coefficient_microvolt_per_K": {"300 K": [-354, -169, -48, null], "600 K": [-444, -251, -92, null], "900 K": [-498, -303, -128, null]}, "seebeck_coefficient_with_scattering_by_density_of_states_microvolt_per_K": {"300 K": [-305, -129, -28, null], "600 K": [-395, -204, -58, null], "900 K": [-447, -253, -87, null]}, "seebeck_coefficient_by_axis_microvolt_per_K": {"best conducting": {"300 K": [-354, -169, -48, null], "600 K": [-444, -251, -92, null], "900 K": [-498, -302, -128, null]}, "second": {"300 K": [-354, -169, -48, null], "600 K": [-444, -251, -92, null], "900 K": [-498, -303, -129, null]}, "third": {"300 K": [-354, -169, -48, null], "600 K": [-445, -251, -92, null], "900 K": [-499, -303, -129, null]}}, "conductivity_over_relaxation_time_1e18_per_ohm_m_s": {"300 K": [0.082, 0.81, 7.5, null], "600 K": [0.079, 0.78, 7.4, null], "900 K": [0.076, 0.76, 7.2, null]}, "conductivity_over_relaxation_time_by_axis_1e18_per_ohm_m_s": {"best conducting": {"300 K": [0.086, 0.85, 7.8, null], "600 K": [0.083, 0.82, 7.7, null], "900 K": [0.08, 0.79, 7.5, null]}, "second": {"300 K": [0.084, 0.83, 7.7, null], "600 K": [0.081, 0.8, 7.6, null], "900 K": [0.078, 0.78, 7.4, null]}, "third": {"300 K": [0.076, 0.75, 7.0, null], "600 K": [0.074, 0.73, 6.9, null], "900 K": [0.071, 0.71, 6.7, null]}}, "fermi_level_above_the_conduction_band_bottom_eV": {"300 K": [-0.04, 0.04, 0.22, null], "600 K": [-0.14, -0.01, 0.21, null], "900 K": [-0.25, -0.07, 0.19, null]}, "conductivity_mass_in_electron_masses": {"300 K": [0.34, 0.35, 0.38, null], "600 K": [0.36, 0.36, 0.38, null], "900 K": [0.37, 0.37, 0.39, null]}, "seebeck_mass_in_electron_masses": {"300 K": [0.34, 0.34, 0.35, null], "600 K": [0.34, 0.34, 0.35, null], "900 K": [0.35, 0.35, 0.35, null]}, "highest_power_factor_over_relaxation_time_1e10_W_per_m_K2_s": {"300 K": 2.4, "600 K": 6.6, "900 K": 12}, "doping_at_that_power_factor_per_cm3": {"300 K": 2e+19, "600 K": 5e+19, "900 K": 9e+19}, "seebeck_coefficient_at_that_power_factor_microvolt_per_K": {"300 K": -130, "600 K": -132, "900 K": -136}, "gap_of_these_bands_eV": 3.73}, "ground_state": {"method": "r²SCAN", "program": "dft", "energy_above_hull_meV_per_atom": 37, "magnetic_order": "none"}, "notes_on_the_results": {"notes": ["The bands are r²SCAN's, corrected by a fit to HSE06's own levels at 40 k-points. Near the edges the fit misses a point that is left out of it by about 5 meV, on average.", "The bands have a gap of 3.73 eV, against a gap of 2.69 eV in r²SCAN with spin–orbit coupling.", "Within 0.3 eV of their bottom, the conduction bands have minima at Γ (one valley).", "A null Seebeck coefficient at one doping is where the Fermi level would lie over 0.5 eV beyond the gap, which wasn't calculated."]}, "run_times": {"this_property": ["r²SCAN+SOC single point with band energies, 4 runs (16 atoms, 45 k-points): from 16 s (bands at 55 k-points) to 72 s (bands at 115 k-points) on 16 vCPUs, summing to 2.5 min.", "Gaussian-process model of a hybrid's correction to the bands, 3 runs: 1 to 2 s each on 4 vCPUs (AMD EPYC), summing to 5 s.", "HSE06+SOC single point with band energies, 3 runs (16 atoms, 3×3×3 k-mesh, light settings): from 3.0 min to 3.2 min (both of those: bands at 9 k-points) on 16 vCPUs (Intel Xeon), summing to 9.3 min.", "BoltzTraP2, band interpolation and Boltzmann transport (16 atoms, 13 bands, 178 irreducible k-points): 6 s on 4 vCPUs (AMD EPYC).", "BoltzTraP2, band interpolation and search for valleys (16 atoms, 13 bands, 178 irreducible k-points): 3 s on 4 vCPUs (AMD EPYC).", "Together these used 3.1 vCPU-hours."]}}